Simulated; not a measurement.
{"formula": "BN", "space_group": "P6_3/mmc", "property": "a dopant's or impurity's charge states, levels and formation energy", "of": {"defect": "P on N's site"}, "series": ["Guests on N's site in BN (P6_3/mmc)", "P on N's site in different crystals"], "results": {"r²SCAN+rVV10": {"method": {"name": "r²SCAN+rVV10 supercell at one k-point, searched from several starting structures in PBEsol, corrected for its size, and set against HSE06's band edges, with the energies of the states that are stable or nearly so from a larger supercell of 200 atoms", "program": "VASP 6.6.1 for the supercells and the alignment of the band edges, and our DFT code for the host's permittivities, gap in HSE06 and competing phases, with our own scripts for the search, the relaxations and the size correction", "known_error": "As it's run here, against 16 measured levels of s and p elements on a site (12 in Si or Ge), this method was 0.09 eV off on average, or 7% of the gap (34% at worst), where guessing mid-gap is 31% off. That passed our mark. It gave no value for 2 more. The tests of the method as it's run here weren't blind: the calculation, and our rules for which values count, were refined after results on those cases had been seen, though nothing was fitted to them. Localised holes have come out as much as 0.8 eV too deep, which for Zn in Ga₂O₃ was 108% of the measured depth. Formation energies were checked only for 8 interstitial 3d metals in Si, and were 0.43 eV (16%) from measured ones on average, and mostly too low.", "formation_energies": "They are VASP's, all lowered by 0.09 eV, which is our DFT code's difference from it on single points at a charge of 0, each with its own elements. That is because VASP's PAW files here are lighter."}, "values": {"host_band_gap_in_HSE06_eV": 5.51, "stable_charges": [1, 0, -1, -2], "transition_levels": [{"charges": "+1/0", "rests_on": "the carrier's orbital in the distorted cell without it, which avoids self-interaction", "above_valence_band_eV": 0.7, "below_conduction_band_eV": 4.81, "kind": "hole localised at the defect"}, {"charges": "0/-1", "above_valence_band_eV": 4.88, "below_conduction_band_eV": 0.63}, {"charges": "-1/-2", "above_valence_band_eV": 5.49, "below_conduction_band_eV": 0.02}], "formation_energy_with_fermi_level_at_valence_band_top_eV": {"+1": 2.94, "0": 3.64, "-1": 8.52, "-2": 14.02}, "formation_energy_with_fermi_level_in_mid_gap_eV": 3.64, "growth_for_these_energies": {"favours_the_defect": "most", "chemical_potentials_from_elements_at_0_K_eV": {"P": 0.0, "N": -1.82}, "in_equilibrium_with": ["solid BP from the Materials Project"]}, "unpaired_electrons": {"+1": 1, "0": 0, "-1": 1, "-2": 0}}, "bader_charges": {"method": "Bader's partition of r²SCAN+rVV10's density in our DFT code, on VASP's structures and spins, in units of e. They are usually much smaller than formal charges.", "by_the_cell's_charge": {"0": {"guest": -0.91, "atom_that_it_replaces": -2.31, "nearest_neighbours": [{"element": "B", "count": 3, "mean_charge": 1.84, "in_the_perfect_crystal": 2.31}]}, "−1": {"guest": -0.89, "atom_that_it_replaces": -2.31, "nearest_neighbours": [{"element": "B", "count": 4, "mean_charge": 1.81, "in_the_perfect_crystal": 2.31}]}, "−2": {"guest": -0.97, "atom_that_it_replaces": -2.31, "nearest_neighbours": [{"element": "B", "count": 4, "mean_charge": 1.68, "in_the_perfect_crystal": 2.31}]}}}, "second_code": {"method": "Our DFT code repeated the stable states in r²SCAN+rVV10 as single points on VASP's structures and spins, with its own PAW files and its own energies of the elements. It then searched each for a lower electronic state, with the spin free and the atoms held. The structures, the band edges, any change in a larger supercell and any hydrogen-like estimate are taken from the first calculation, so those aren't checked. For a localised carrier only the closed shell at its structure was repeated, since its energy is taken from that.", "levels_above_valence_band": {"(+1/0)": {"VASP_eV": 0.7, "dft_eV": 0.72, "difference_as_percent_of_the_gap": 0.4}, "(0/−1)": {"VASP_eV": 4.88, "dft_eV": 4.85, "difference_as_percent_of_the_gap": -0.6}, "(−1/−2)": {"VASP_eV": 5.49, "dft_eV": 5.46, "difference_as_percent_of_the_gap": -0.6}}, "formation_energy_from_the_elements_in_mid_gap": {"VASP_eV": 5.55, "dft_eV": 5.46, "difference_as_percent": -1.6}, "search_by_charge": {"0": "It found no state more than 0.05 eV lower.", "−1": "It found no state more than 0.05 eV lower.", "−2": "It found no state more than 0.05 eV lower."}}, "g0w0": {"method": "Our DFT code ran G₀W₀ from r²SCAN, without spin–orbit coupling, on the host's own cell, with a k-mesh of 6×6×2, and on the defect's closed shells, with the supercell's 96 sites and one k-point. A closed shell's quasiparticle gives the level with the atoms held, and our own code corrects that for the cell's size, taking its charge as a point. VASP's energy of the relaxation that follows is added where an electron leaves, and subtracted where one arrives. A level that takes several electrons at once is the mean of its steps. These levels weren't converged in the cell's size or checked against measurements, and a d or f level can depend strongly on the functional from which G₀W₀ starts.", "host's_gap_eV": 6.34, "levels": {"(0/−1)": {"r²SCAN+rVV10's_level_as_percent_of_HSE06's_gap": 89, "G₀W₀'s_level_above_its_valence_band_eV": 5.43, "as_percent_of_its_gap": 86, "steps": [{"from_charge": 0, "to_charge": -1, "G₀W₀'s_level_with_the_atoms_held_eV": 6.04, "r²SCAN+rVV10's_relaxation_energy_eV": 0.6, "change_in_a_larger_supercell_eV": -0.01}]}, "(−1/−2)": {"r²SCAN+rVV10's_level_as_percent_of_HSE06's_gap": 100, "G₀W₀'s_level_above_its_valence_band_eV": 5.96, "as_percent_of_its_gap": 94, "steps": [{"from_charge": -2, "to_charge": -1, "G₀W₀'s_level_with_the_atoms_held_eV": 5.55, "r²SCAN+rVV10's_relaxation_energy_eV": 0.47, "change_in_a_larger_supercell_eV": -0.06}]}}}}, "HSE06": {"method": {"name": "HSE06 supercell at one k-point, with the atoms relaxed from where r²SCAN+rVV10 left them after a search in PBEsol, and corrected for its size, with r²SCAN+rVV10's changes of energy in a larger supercell of 200 atoms", "program": "Our DFT code, after the semilocal runs in VASP 6.6.1, with our own scripts for the search, the relaxations and the size correction", "known_error": "As it's run here, against 18 measured levels of s and p elements on a site (13 in Si or Ge), this method was 0.08 eV off on average, or 9% of the gap (36% at worst), and mostly too high, where guessing mid-gap is 32% off. That passed our mark. The tests of the method as it's run here weren't blind: the calculation, and our rules for which values count, were refined after results on those cases had been seen, though nothing was fitted to them. It usually binds a localised hole less deeply than the study in r²SCAN does."}, "values": {"host_band_gap_eV": 5.51, "stable_charges": [1, 0, -1, -2], "transition_levels": [{"charges": "+1/0", "above_valence_band_eV": 0.49, "below_conduction_band_eV": 5.02}, {"charges": "0/-1", "above_valence_band_eV": 4.91, "below_conduction_band_eV": 0.61}, {"charges": "-1/-2", "above_valence_band_eV": 5.5, "below_conduction_band_eV": 0.01}], "capture_of_a_carrier": {"charge_before": -1, "captures": "hole", "zero_phonon_line_eV": 4.91, "relaxation_energy_eV": 0.63, "mean_phonon_energy_meV": 84, "huang_rhys_factor": 7.5, "classical_barrier_to_nonradiative_capture_eV": 7.21, "emission_peak_if_radiative_eV": 4.27, "emission_width_at_300_K_eV": 0.57}}}, "DD-RSH-CAM": {"method": {"name": "DD-RSH-CAM supercell at one k-point, with the atoms relaxed from where r²SCAN+rVV10 left them after a search in PBEsol, and corrected for its size, with r²SCAN+rVV10's changes of energy in a larger supercell of 200 atoms", "program": "Our DFT code, after the semilocal runs in VASP 6.6.1, with our own scripts for the search, the relaxations and the size correction", "known_error": "As it's run here, against 16 measured levels of s and p elements on a site (13 in Si or Ge), this method was 0.10 eV off on average, or 10% of the gap (42% at worst), and mostly too high, where guessing mid-gap is 31% off. That passed our mark. It gave no value for 2 more. The tests of the method as it's run here weren't blind: the calculation, and our rules for which values count, were refined after results on those cases had been seen, though nothing was fitted to them. Localised holes have come out over 1 eV too deep, which for Li in MgO is over 150% of the measured depth."}, "values": {"host_band_gap_eV": 6.73, "stable_charges": [1, 0, -1, -2], "transition_levels": [{"charges": "+1/0", "above_valence_band_eV": 1.12, "below_conduction_band_eV": 5.61}, {"charges": "0/-1", "above_valence_band_eV": 5.76, "below_conduction_band_eV": 0.97}, {"charges": "-1/-2", "above_valence_band_eV": 6.36, "below_conduction_band_eV": 0.37}], "capture_of_a_carrier": {"charge_before": 1, "captures": "electron", "zero_phonon_line_eV": 5.61, "relaxation_energy_eV": 0.5, "mean_phonon_energy_meV": 113, "huang_rhys_factor": null, "classical_barrier_to_nonradiative_capture_eV": 13.06, "emission_peak_if_radiative_eV": 5.11, "emission_width_at_300_K_eV": 0.57}}}}, "agreement": "The functionals r²SCAN+rVV10, HSE06 and DD-RSH-CAM agree that this defect can turn positive (a donor level) or negative (an acceptor level), and that it is stable at a charge of +1, 0, −1 and −2. A level counts here however deep it is, and needn't dope the crystal. Of the levels that can be compared, (+1/0) differs most: r²SCAN+rVV10, HSE06 and DD-RSH-CAM put it 13%, 9% and 17% of the way up their gaps, and differ by 8% of the gap. These results aren't independent: the hybrids start from r²SCAN+rVV10's structures and spins, or from each other's, and try no other charge, and r²SCAN+rVV10 takes HSE06's band edges.", "formation_energy_from_the_elements_in_mid_gap": {"about": "The guest comes from its element at 0 K, and any atom that it replaces returns to its own, so no compound limits their chemical potentials. The Fermi level is in the middle of HSE06's gap, and each method has its own lowest charge there. The elements have r²SCAN's structures and magnetic orders in each method, but for weak moments and moves worth under 0.05 eV, and any change that r²SCAN found in a larger supercell is added in each. Unless it's noted otherwise, the r²SCAN and rev-vdW-DF2 values are VASP's, shifted by our DFT code's difference from it on single points in r²SCAN. The HSE06 value comes from the same code and supercells as its levels, with no dispersion forces. The rev-vdW-DF2 value comes from single points in VASP on r²SCAN's structures and spins, at each charge within 0.5 eV of the lowest in r²SCAN. HSE06's and rev-vdW-DF2's formation energies haven't been checked against measurements.", "r²SCAN+rVV10": {"program": "VASP, shifted towards our DFT code", "charge": 0, "energy_eV": 5.46}, "HSE06": {"program": "our DFT code", "charge": 0, "energy_eV": 5.38, "by_charge_with_fermi_level_at_valence_band_top_eV": {"+1": 4.89, "0": 5.38, "−1": 10.29, "−2": 15.8}}, "rev-vdW-DF2": {"program": "VASP, shifted towards our DFT code", "charge": 0, "energy_eV": 5.33}, "agreement": {"on_the_sign": "they agree", "spread_eV": 0.13, "spread_as_percent_of_the_mean_size": 2}}, "explaining_quantities": {"about": "These are for the first supercell, and the charges that came out stable, except those whose energy is only an estimate. Each functional relaxes from the last one's structure, and stops once it's predicted to gain under 8 meV more (16 in r²SCAN, after its first step), so distances may be a few hundredths of an Å off its own minimum, or still the last one's. One k-point can split bonds that should be equal, by as much as 6% for a soft centre in a narrow gap, and so a splitting of that size doesn't show a real distortion. A guest's move off its site may be false too. Orbitals are Kohn–Sham ones at the supercell's one k-point, which misses the band edges, and count from that functional's own valence-band top with no correction for the cell's charge, so they aren't transition levels. The nearest atoms needn't all be bonded.", "host_band_edges_on_r²SCAN+rVV10's_structure_with_the_mean_potentials_aligned": {"r²SCAN+rVV10": {"valence_band_top_eV": 0.0, "conduction_band_bottom_eV": 4.76}, "HSE06": {"valence_band_top_eV": -0.55, "conduction_band_bottom_eV": 4.96}}, "host_static_permittivity_in_r²SCAN_principal_values": [3.2, 6.3, 6.3], "r²SCAN+rVV10": {"moments_and_shares": "within VASP's atomic spheres", "nearest_atoms_of_the_replaced_atom_Å": {"B": [1.44, 1.44, 1.44]}, "by_charge": {"+1": {"nearest_atoms_Å": {"B": [1.82, 1.83, 1.83]}, "guest_off_its_site_Å": 1.01, "largest_move_of_a_host_atom_Å": 0.33, "percent_of_the_trapped_carrier_on_the_guest": 41}, "0": {"nearest_atoms_Å": {"B": [1.81, 1.81, 1.81]}, "guest_off_its_site_Å": 0.94, "largest_move_of_a_host_atom_Å": 0.35, "the_cell's_moment_μB": 0, "highest_filled_orbital": {"eV": 0.29, "percent_on_the_guest": 34}, "lowest_empty_orbital": {"eV": 4.48, "percent_on_the_guest": 6}}, "-1": {"nearest_atoms_Å": {"B": [1.82, 1.83, 1.84, 2.15]}, "guest_off_its_site_Å": 1.14, "largest_move_of_a_host_atom_Å": 0.31, "the_cell's_moment_μB": 1, "moment_on_the_guest_μB": -0.02, "highest_filled_orbital": {"eV": 3.57, "percent_on_the_guest": 4}, "lowest_empty_orbital": {"eV": 4.25, "percent_on_the_guest": 3}}, "-2": {"nearest_atoms_Å": {"B": [1.85, 1.85, 1.85, 2.0]}, "guest_off_its_site_Å": 1.24, "largest_move_of_a_host_atom_Å": 0.34, "the_cell's_moment_μB": 0, "highest_filled_orbital": {"eV": 3.71, "percent_on_the_guest": 6}, "lowest_empty_orbital": {"eV": 5.15, "percent_on_the_guest": 0}}}}, "HSE06": {"moments_and_shares": "Hirshfeld's and Voronoi's, in our DFT code", "nearest_atoms_of_the_replaced_atom_Å": {"B": [1.44, 1.44, 1.44]}, "by_charge": {"+1": {"nearest_atoms_Å": {"B": [1.82, 1.82, 1.83]}, "guest_off_its_site_Å": 0.96, "largest_move_of_a_host_atom_Å": 0.33, "the_cell's_moment_μB": 1, "moment_on_the_guest_μB": 0.44, "highest_filled_orbital": {"eV": -0.06, "percent_on_the_guest": 12}, "lowest_empty_orbital": {"eV": 1.34, "percent_on_the_guest": 38}}, "0": {"nearest_atoms_Å": {"B": [1.81, 1.81, 1.81]}, "guest_off_its_site_Å": 0.93, "largest_move_of_a_host_atom_Å": 0.29, "the_cell's_moment_μB": 0, "highest_filled_orbital": {"eV": 0.47, "percent_on_the_guest": 36}, "lowest_empty_orbital": {"eV": 5.24, "percent_on_the_guest": 8}}, "-1": {"nearest_atoms_Å": {"B": [1.84, 1.84, 1.84, 2.11]}, "guest_off_its_site_Å": 1.14, "largest_move_of_a_host_atom_Å": 0.27, "the_cell's_moment_μB": 1, "moment_on_the_guest_μB": 0.11, "highest_filled_orbital": {"eV": 3.97, "percent_on_the_guest": 8}, "lowest_empty_orbital": {"eV": 4.98, "percent_on_the_guest": 7}}, "-2": {"nearest_atoms_Å": {"B": [1.85, 1.85, 1.86, 1.98]}, "guest_off_its_site_Å": 1.24, "largest_move_of_a_host_atom_Å": 0.3, "the_cell's_moment_μB": 0, "highest_filled_orbital": {"eV": 4.04, "percent_on_the_guest": 8}, "lowest_empty_orbital": {"eV": 5.9, "percent_on_the_guest": 1}}}}, "DD-RSH-CAM": {"moments_and_shares": "Hirshfeld's and Voronoi's, in our DFT code", "nearest_atoms_of_the_replaced_atom_Å": {"B": [1.44, 1.44, 1.44]}, "by_charge": {"+1": {"nearest_atoms_Å": {"B": [1.81, 1.81, 1.82]}, "guest_off_its_site_Å": 0.91, "largest_move_of_a_host_atom_Å": 0.32, "the_cell's_moment_μB": 1, "moment_on_the_guest_μB": 0.47, "highest_filled_orbital": {"eV": -0.08, "percent_on_the_guest": 10}, "lowest_empty_orbital": {"eV": 2.38, "percent_on_the_guest": 40}}, "0": {"nearest_atoms_Å": {"B": [1.81, 1.81, 1.81]}, "guest_off_its_site_Å": 0.88, "largest_move_of_a_host_atom_Å": 0.27, "the_cell's_moment_μB": 0, "highest_filled_orbital": {"eV": 0.63, "percent_on_the_guest": 38}, "lowest_empty_orbital": {"eV": 6.5, "percent_on_the_guest": 8}}, "-1": {"nearest_atoms_Å": {"B": [1.84, 1.84, 1.84, 2.12]}, "guest_off_its_site_Å": 1.11, "largest_move_of_a_host_atom_Å": 0.25, "the_cell's_moment_μB": 1, "moment_on_the_guest_μB": 0.11, "highest_filled_orbital": {"eV": 4.4, "percent_on_the_guest": 8}, "lowest_empty_orbital": {"eV": 6.24, "percent_on_the_guest": 7}}, "-2": {"nearest_atoms_Å": {"B": [1.85, 1.85, 1.85, 1.98]}, "guest_off_its_site_Å": 1.22, "largest_move_of_a_host_atom_Å": 0.28, "the_cell's_moment_μB": 0, "highest_filled_orbital": {"eV": 4.47, "percent_on_the_guest": 8}, "lowest_empty_orbital": {"eV": 7.13, "percent_on_the_guest": 1}}}}}, "structure": {"host": {"relaxed_in": "r²SCAN+rVV10", "relaxed_by": "our DFT code", "cell": {"a": 2.501, "c": 6.529}, "sites": [["B", "2c", "1/3", "2/3", 0.25], ["N", "2d", "1/3", "2/3", 0.75]], "starting_structure": "a measured one from the Crystallography Open Database"}, "defect_in_r²SCAN+rVV10": {"supercell_vectors_Å": [[3.751, -6.497, 6.529], [-7.502, 0.0, 6.529], [-5.001, -8.662, 0.0]], "the_16_nearest_atoms_from_the_guest_by_charge_Å": {"+1": [["B", 1.44, -0.82, -0.77], ["B", -1.44, -0.81, -0.79], ["B", -0.01, 1.67, -0.75], ["B", 0.0, 0.01, 2.5], ["N", 1.28, -2.2, -1.01], ["N", -1.28, -2.19, -1.05], ["N", 2.56, 0.01, -1.0], ["N", 1.26, 2.22, -1.02], ["N", -2.56, 0.01, -1.01], ["N", -1.28, 2.23, -0.99], ["N", 1.25, -0.72, 2.47], ["N", -1.26, -0.72, 2.47], ["N", -0.01, 1.46, 2.49], ["B", 0.0, -2.89, -1.03], ["B", 2.51, 1.46, -1.0], ["B", -2.52, 1.47, -0.98]], "0": [["B", 1.39, -0.8, -0.83], ["B", -1.38, -0.79, -0.87], ["B", 0.0, 1.6, -0.85], ["B", 0.0, 0.0, 2.65], ["N", 2.56, 0.0, -1.04], ["N", 1.29, -2.21, -1.06], ["N", -1.26, -2.19, -1.11], ["N", 1.27, 2.2, -1.09], ["N", -2.55, 0.01, -1.1], ["N", -1.27, 2.22, -1.08], ["N", 1.26, -0.72, 2.66], ["N", -1.25, -0.73, 2.67], ["N", 0.0, 1.46, 2.67], ["B", 0.01, -2.89, -1.06], ["B", -2.51, 1.46, -1.04], ["B", 2.51, 1.45, -1.04]], "-1": [["B", 1.34, -0.77, -0.97], ["B", -1.34, -0.76, -0.99], ["B", 0.0, 1.55, -0.98], ["B", 0.0, 0.0, 2.15], ["N", 1.27, -2.19, -1.23], ["N", 2.54, 0.01, -1.21], ["N", -1.27, 2.2, -1.23], ["N", -1.26, -2.18, -1.27], ["N", -2.53, 0.01, -1.25], ["N", 1.27, 2.2, -1.25], ["N", 1.27, -0.73, 2.42], ["N", -1.27, -0.73, 2.43], ["N", 0.0, 1.47, 2.43], ["B", 0.0, -2.89, -1.23], ["B", 2.51, 1.45, -1.21], ["B", -2.51, 1.46, -1.2]], "-2": [["B", 0.0, 1.46, -1.13], ["B", 1.27, -0.73, -1.12], ["B", -1.26, -0.73, -1.15], ["B", -0.01, 0.0, 2.0], ["N", 1.27, -0.73, 2.36], ["N", -0.01, 1.48, 2.36], ["N", -1.28, -0.73, 2.37], ["N", -1.26, 2.18, -1.35], ["N", 2.53, 0.01, -1.34], ["N", 1.26, -2.19, -1.35], ["N", -2.51, 0.01, -1.38], ["N", 1.27, 2.17, -1.37], ["N", -1.24, -2.18, -1.4], ["B", -2.5, 1.45, -1.33], ["B", 2.52, 1.44, -1.33], ["B", 0.01, -2.9, -1.35]]}}}, "notes": {"on all the methods": ["Charges from +2 to −2 were calculated, in a supercell of 96 atoms whose images lie 9.9 Å apart. There, at one mean-value k-point, away from Γ, VASP relaxed 43 defect structures with PBEsol, and then, with r²SCAN+rVV10, the best at each charge that the defect held. A relaxation stops, often at its first step in the second functional, once it is predicted to gain under 4 meV more in the first or 8 meV in the second (16 after its first step), and that gain is counted. One that runs out of steps may have up to 50 meV left. The size correction (after Kumagai and Oba) uses a static permittivity of 3.2 to 6.3 by axis. Of the structures in PBEsol, 24 began from random distortions, at charges of +1, 0, −1 and −2. Where PBEsol left other forms near the best there, the lowest few were relaxed in r²SCAN+rVV10 too. Last, five in PBEsol began from the best structure of a nearby charge. That stage found no clearly lower state that is counted.", "An electron that might trap itself beside it wasn't sought.", "Only the nearest neighbours are listed, so longer bonds may be left out.", "Every value leaves out spin–orbit coupling, which in r²SCAN+rVV10 hardly changes the host's gap.", "The host was relaxed with its symmetry kept. On a coarser k-mesh that both codes took, VASP's gap with the supercell's PAW files differs from our DFT code's in HSE06 by −0.008 eV (−0.1%), and in DD-RSH-CAM by −0.008 eV (−0.1%).", "DD-RSH-CAM's share of exact exchange comes from the electronic permittivity in r²SCAN, and wasn't made self-consistent. Fitted to the screening in the random-phase approximation on r²SCAN's bands, its inverse range is 1.42 Å⁻¹.", "The search can still miss a lower structure. In 91 settled defects of a random sample, twelve further random starting structures at each charge that they held lowered the least energy at some Fermi level by over 0.1 eV in 11, in r²SCAN's first supercell. The median of those falls was 0.4 eV (17% of the gap), and the largest 1.9 eV. Counting unstable charges too, 27 of 424 states fell by over 0.1 eV. This record's values include no such further random structures.", "To scale any error here, 0.1 eV is 1.8% of this crystal's gap in HSE06. The tests and other runs of ours that the methods' notes cite mostly used earlier builds of the programs."], "on r²SCAN+rVV10": ["Aligned by the mean electrostatic potential, HSE06's valence-band top lies 0.55 eV below r²SCAN+rVV10's, and its conduction-band bottom 0.21 eV above r²SCAN+rVV10's, whose gap is 4.76 eV with the supercell's settings. Unless it is said below, a deep level stays put while those edges move, so its depth changes by that edge's shift.", "With r²SCAN+rVV10, VASP also relaxed the states that are stable or nearly so in a larger supercell, of 200 atoms whose images lie 12.5 Å apart, and corrected them likewise. That changed their energies by −0.07 eV at +1, −0.05 eV at +1 with the hole trapped, −0.09 eV at 0, −0.10 eV at −1 and −0.15 eV at −2. The results include those changes, while the structures and the relaxation that follows a capture are the first cell's. Any other charge takes the change of the nearest one that was repeated without a trapped carrier. Counting from the valence-band top, the first cell alone gave (+1/0) at 0.74 eV; (0/−1) at 4.89 eV.", "At the level (+1/0) the hole is localised on a single P (one with 3 B neighbours). Its energy is taken from the orbital that it empties, in the distorted cell with that orbital filled, since r²SCAN would spread it out, and moves with the valence-band top from r²SCAN to HSE06.", "At a charge of 0, it has 3 B at 1.81 Å, where N had 3 B at 1.44 Å, and lies 0.9 Å off the site. At a charge of −1, with one unpaired electron and 56% of the atoms' spin on four B, it has 4 B at 1.82 to 2.15 Å, where N had 3 B at 1.44 Å, and lies 1.1 Å off the site. At a charge of −2, it has 4 B at 1.85 to 2.00 Å, where N had 3 B at 1.44 Å, and lies 1.2 Å off the site. At a charge of +1 the defect has the localised hole. 41% of its orbital is on one P, with 16% in all on two N nearby. The P's 3 bonds to B, of 1.81 Å, lengthen by 0.02 Å.", "The following capture's numbers are only for information, and aren't settled, since the carrier is loosely trapped, and in an earlier test in GaN such a one's emission came out 0.8 eV too low, or 23% of its gap. At a charge of +1 the defect can capture an electron from the conduction-band bottom, which frees 4.81 eV. The atoms then move, by 2.1 amu^½ Å in mass-weighted distance, and give 0.52 eV to phonons, so the emission peaks at 4.29 eV. Of that relaxation, 0.13 eV is the correction for the cell's size, mostly for the ions' polarisation beyond it. The motion and its forces are only those within the cell. By the forces that set off that motion, the phonons' mean energy is 103 meV, and so the Huang–Rhys factor is 5.0. That makes the band 0.54 eV wide at half its height in the cold, and 0.55 eV at 300 K. The two states' parabolas cross 8.9 eV up, which is the classical barrier to capture without light. Any error in HSE06's gap passes into these energies.", "Each layer's mean position in its plane was held, since in a supercell one defect can make whole layers slide, as it couldn't in a large crystal. That near the conduction-band bottom, and at so high a charge, (−1/−2) may not lie in the gap at all, given the error of the correction for the cell's size.", "These numbers aren't settled, and are only for information. With the Fermi level at the valence-band top, the formation energy came out at 3.47 eV at a charge of +2.", "N₂ is taken as no richer than at 1000 K and 1 bar, and all else is at 0 K.", "The supercell's shape and volume were held, and the strain around this P reaches its images, so the formation energies may be too high or too low.", "The level (−1/−2) lies inside r²SCAN's own conduction band, and would leave the gap if it moved with that edge to HSE06's. In GaN, two holes that spread as far over their neighbours as this one still came out about 0.2 eV too deep, or 6% of its gap, in the larger supercell. HSE06 often makes so wide a gap too narrow, by a few tenths of an eV or, in the widest, by over 2 eV, so levels may lie further from one edge or both than is given, and one just inside the true gap may be missed. The edges' error also passes into the formation energies of charged states, and of those with a shallow or localised carrier.", "The chemical potentials rest on energies at 0 K in r²SCAN+rVV10, by our DFT code, of the elements, the host and any competing phases, each relaxed within its symmetry and searched for lower magnetic states in small cells. Those phases were picked from lists of known and predicted crystals by earlier calculations and learned potentials' estimates, so one may have been missed. Unmeasured cells that seem to be only the host with a little of the guest weren't counted.", "The formation energy depends only on the difference between the two chemical potentials, and other pairs may give the same."], "on HSE06": ["Our DFT code then relaxed the perfect cell and six of the defect's structures in HSE06, on the same lattice but without dispersion forces. The perfect cell's atoms hardly moved. The valence-band top is the perfect cell's highest level, moved by HSE06's step from its k-point to the true top, and the gap of 5.5 eV is HSE06's by our DFT code.", "At each structure's end our DFT code searched for a lower electronic state, with the net spin free. The atoms were held in that search, so it can miss a state that is lower only once they have moved. For the states that count it found none more than 0.03 eV lower.", "With r²SCAN+rVV10, VASP also relaxed the states that are stable or nearly so in a larger supercell, of 200 atoms whose images lie 12.5 Å apart, and corrected them likewise. That changed their energies by −0.05 eV at +1, −0.09 eV at 0, −0.10 eV at −1 and −0.15 eV at −2. HSE06 wasn't run in that cell, and its energies at those charges are given the same changes. Any other charge takes the change of the nearest one that was repeated without a trapped carrier. Where its own hole is spread and not trapped, that state takes the change of the one without it.", "As the Fermi level rises through the gap, the defect's charge goes from +1 to 0, then −1, then −2. (+1/0) lies 0.49 eV above the valence-band top and 5.02 eV below the conduction-band bottom. (0/−1) lies 4.91 eV above the valence-band top and 0.61 eV below the conduction-band bottom. (−1/−2) lies 5.50 eV above the valence-band top and 0.01 eV below the conduction-band bottom.", "Counting from the valence-band top, the study from r²SCAN+rVV10's energies, in the same gap, has (+1/0) at 0.70 eV; (0/−1) at 4.88 eV; (−1/−2) at 5.49 eV. That study's energy at a charge of +1 isn't plain r²SCAN's, whose self-interaction tends to spread a carrier. The trapped hole's energy is taken from its orbital, as calculated in the same structure without that carrier.", "At a charge of 0, it has 3 B at 1.81 Å, where N had 3 B at 1.44 Å, and lies 0.9 Å off the site. At a charge of +1, with one unpaired electron and 45% of the atoms' spin on one P, it has 3 B at 1.82 Å, where N had 3 B at 1.44 Å, and lies 1.0 Å off the site. At a charge of −1, with one unpaired electron and 54% of the atoms' spin on one P and four B, it has 4 B at 1.84 to 2.11 Å, where N had 3 B at 1.44 Å, and lies 1.1 Å off the site. At a charge of −2, it has 4 B at 1.85 to 1.98 Å, where N had 3 B at 1.44 Å, and lies 1.2 Å off the site.", "The defect's own relaxation in HSE06 gained 0.06 eV at +2, 0.03 eV at +1, 0.03 eV at 0, 0.03 eV at −1 and 0.02 eV at −2. With self-interaction taken out, the study in r²SCAN traps a hole 0.70 eV from the valence-band top, at a charge of +1. Methods can differ by half an eV or more on such a carrier, even on one structure.", "At a charge of −1 the defect can capture a hole from the valence-band top, which frees 4.91 eV. The atoms then move, by 1.7 amu^½ Å in mass-weighted distance, and give 0.63 eV to phonons, so the emission peaks at 4.27 eV. Of that relaxation, 0.12 eV is the correction for the cell's size, mostly for the ions' polarisation beyond it. The motion and its forces are only those within the cell. By the forces that set off that motion, the phonons' mean energy is 84 meV, and so the Huang–Rhys factor is 7.5. That makes the band 0.54 eV wide at half its height in the cold, and 0.57 eV at 300 K. The two states' parabolas cross 7.2 eV up, which is the classical barrier to capture without light. Any error in HSE06's gap passes into these energies. Stiff modes rule the phonons' mean energy, so the Huang–Rhys factor is a lower bound. This hybrid's light, as it's calculated here, wasn't checked against measurement.", "Each layer's mean position in its plane was held, since in a supercell one defect can make whole layers slide, as it couldn't in a large crystal. That near the conduction-band bottom, and at so high a charge, (−1/−2) may not lie in the gap at all, given the error of the correction for the cell's size.", "HSE06 often makes so wide a gap too narrow, by a few tenths of an eV or, in the widest, by over 2 eV, so levels may lie further from one edge or both than is given, and one just inside the true gap may be missed."], "on DD-RSH-CAM": ["Our DFT code then relaxed the perfect cell and six of the defect's structures in DD-RSH-CAM, on the same lattice but without dispersion forces. The perfect cell's atoms hardly moved. The valence-band top is the perfect cell's highest level, moved by DD-RSH-CAM's step from its k-point to the true top, and the gap of 6.7 eV is DD-RSH-CAM's by our DFT code. DD-RSH-CAM's share of exact exchange falls from 100% at short range to 26% at long range, which is the inverse of the crystal's electronic permittivity, and is half way between at 0.3 Å.", "At each structure's end our DFT code searched for a lower electronic state, with the net spin free. The atoms were held in that search, so it can miss a state that is lower only once they have moved. For the states that count it found none more than 0.03 eV lower.", "With r²SCAN+rVV10, VASP also relaxed the states that are stable or nearly so in a larger supercell, of 200 atoms whose images lie 12.5 Å apart, and corrected them likewise. That changed their energies by −0.05 eV at +1, −0.09 eV at 0, −0.10 eV at −1 and −0.15 eV at −2. DD-RSH-CAM wasn't run in that cell, and its energies at those charges are given the same changes. Any other charge takes the change of the nearest one that was repeated without a trapped carrier. Where its own hole is spread and not trapped, that state takes the change of the one without it.", "As the Fermi level rises through the gap, the defect's charge goes from +1 to 0, then −1, then −2. (+1/0) lies 1.12 eV above the valence-band top and 5.61 eV below the conduction-band bottom. (0/−1) lies 5.76 eV above the valence-band top and 0.97 eV below the conduction-band bottom. (−1/−2) lies 6.36 eV above the valence-band top and 0.37 eV below the conduction-band bottom.", "Counting from the valence-band top, the study from r²SCAN+rVV10's energies, in HSE06's gap of 5.5 eV, has (+1/0) at 0.70 eV; (0/−1) at 4.88 eV; (−1/−2) at 5.49 eV. That puts (+1/0) 4.81 eV, (0/−1) 0.63 eV and (−1/−2) 0.02 eV below HSE06's conduction-band bottom. That study's energy at a charge of +1 isn't plain r²SCAN's, whose self-interaction tends to spread a carrier. The trapped hole's energy is taken from its orbital, as calculated in the same structure without that carrier.", "At a charge of 0, it has 3 B at 1.81 Å, where N had 3 B at 1.44 Å, and lies 0.9 Å off the site. At a charge of +1, with one unpaired electron and 48% of the atoms' spin on one P, it has 3 B at 1.82 Å, where N had 3 B at 1.44 Å, and lies 0.9 Å off the site. At a charge of −1, with one unpaired electron and 55% of the atoms' spin on one P and four B, it has 4 B at 1.84 to 2.12 Å, where N had 3 B at 1.44 Å, and lies 1.1 Å off the site. At a charge of −2, it has 4 B at 1.85 to 1.98 Å, where N had 3 B at 1.44 Å, and lies 1.2 Å off the site.", "The defect's own relaxation in DD-RSH-CAM gained 0.14 eV at +2, 0.06 eV at +1, 0.07 eV at 0, 0.06 eV at −1 and 0.05 eV at −2. With self-interaction taken out, the study in r²SCAN traps a hole 0.70 eV from the valence-band top, at a charge of +1. Methods can differ by half an eV or more on such a carrier, even on one structure.", "At a charge of +1 the defect can capture an electron from the conduction-band bottom, which frees 5.61 eV. The atoms then move, by 1.9 amu^½ Å in mass-weighted distance, and give 0.50 eV to phonons, so the emission peaks at 5.11 eV. Of that relaxation, 0.13 eV is the correction for the cell's size, mostly for the ions' polarisation beyond it. The motion and its forces are only those within the cell. By the forces that set off that motion, the phonons' mean energy is 113 meV. That makes the band 0.56 eV wide at half its height in the cold, and 0.57 eV at 300 K. The two states' parabolas cross 13.1 eV up, which is the classical barrier to capture without light. Any error in DD-RSH-CAM's gap passes into these energies. Stiff modes rule the phonons' mean energy, and far softer ones the atoms' motion, so that Huang–Rhys factor can't be trusted. This hybrid's light, as it's calculated here, wasn't checked against measurement.", "Each layer's mean position in its plane was held, since in a supercell one defect can make whole layers slide, as it couldn't in a large crystal."]}, "run_times": ["HSE06 single point, with a search for lower states, in our DFT code (96 atoms): 127 s on 8 vCPUs (AMD EPYC).", "HSE06 relaxation, with a search for lower states, in our DFT code (96 atoms): 59 s on 8 vCPUs (AMD EPYC).", "HSE06 band edges of the host in our DFT code (4 atoms): 4 s on 16 vCPUs (AMD EPYC).", "HSE06 relaxation, with a search for lower states, in our DFT code, 6 runs (96 atoms): 12 to 23 s each on one H200.", "DD-RSH-CAM single point, with a search for lower states, in our DFT code (96 atoms): 214 s on 8 vCPUs (AMD EPYC).", "DD-RSH-CAM relaxation, with a search for lower states, in our DFT code (96 atoms): 92 s on 8 vCPUs (AMD EPYC).", "DD-RSH-CAM band edges of the host in our DFT code (4 atoms): 5 s on 16 vCPUs (AMD EPYC).", "DD-RSH-CAM relaxation, with a search for lower states, in our DFT code, 6 runs (96 atoms): 22 to 36 s each on one H200.", "HSE06 single point, with a search for lower states, in our DFT code (96 atoms): 11 s on one H200.", "DD-RSH-CAM single point, with a search for lower states, in our DFT code (96 atoms): 9 s on one H200.", "HSE06 single point of a reference in our DFT code, 2 runs (2 to 4 atoms): 8 to 54 s each on 8 vCPUs (AMD EPYC, Intel Xeon).", "r²SCAN+rVV10 single point, with a search for lower states, in our DFT code, 5 runs (96 atoms): 35 to 83 s each on 8 vCPUs (AMD EPYC, Intel Xeon).", "r²SCAN+rVV10 single point of a reference in our DFT code, 2 runs (2 to 4 atoms): 3 to 4 s each on 8 vCPUs (AMD EPYC).", "G₀W₀ of the host in our DFT code (4 atoms): 4 s on 32 vCPUs (AMD EPYC).", "G₀W₀ of a doped supercell in our DFT code, 2 runs (96 atoms): 63 to 65 s each on 16 vCPUs (AMD EPYC)."]}